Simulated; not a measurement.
{"material": "Cu(111) on NaF(001) (rock salt structure)", "family": "metal films on oxides and halides", "design": {"metal": "Cu(111)", "substrate": "NaF(001)"}, "interface": "Cu(111) on NaF(001) (rock salt structure)", "metal_structure": "fcc", "model": "A clean film on a clean face, at 0 K. It is strained to a common cell with at least six of its atoms to a layer, and never to a smaller one or a multiple of that, even where the two lattices match, so it usually meets the face at many different sites. The work of adhesion is the work to part them, or twice the metal's surface energy if that is less. The contact angle follows from it by the Young–Dupré equation.", "method": "r²SCAN+rVV10 with PAW at 450 eV, in the DFT code. The learned potential PET-MAD searched for the face's reconstruction and the film's placing, and DFT relaxed the lowest that it found, with the ceramic's lower half held and the film's outer layers rigid. There is no dipole correction. Each material's crystal and surface energy, and an insulator's band edges, were calculated once beforehand, and aren't among this design's timed runs.", "check_against_measurements": {"summary": "The work of adhesion was compared with published wetting, mostly read at second hand (Harding 1970, Ogino 1973, Li 1992, Gladkikh 2015, and others). Nearly all is of liquid drops, whose works were divided by 0.78, the median ratio of the liquids' measured tensions to the calculated surface energies. On 46 pairs, changes were 0.73 J/m² off, against 0.84 for predicting none, but changes of substrate alone were no better than predicting none, and Fe, Co and Ni on silica came out about 1 J/m² too low. So the least change is supported only for a change of metal. A single contact angle, fitted to all pairs, does better, at 0.60. Pairs that reacted in the laboratory were left out, though some are allowed here, such as Ti on MgO. The angle was not scored, and the height and the barrier are unchecked. Three pairs that were found later, on Y₂O₃ and BaTiO₃, were missed by 0.4 to 0.6 J/m², and leave those figures nearly as they are. Only 16 of the listed crystals were compared, so the rest are unchecked, as are films of Sb, Bi and compounds.", "properties": {"work of adhesion": {"bar": "missed, with an error in a change of 0.73 J/m² where at most 0.45 was allowed, and 73% of signs right where 80% were needed", "least_change_taken_as_resolved": "0.8 J/m²"}}, "failed": {"a work of adhesion's change between two substrates": "an error in a change of 0.68 J/m², against a bar of 0.45 and 0.60 for predicting no change"}}, "work_of_adhesion_J_per_m2": 0.37, "work_to_part_J_per_m2": 0.37, "work_to_part_before_sides_relax_J_per_m2": 0.41, "work_to_part_by_PET_MAD_J_per_m2": 0.24, "given_back_as_sides_relax_J_per_m2": {"film": 0.02, "ceramic": 0.02}, "contact_angle_degrees": 143, "metal_surface_energy_J_per_m2": 1.85, "ceramic_surface_energy_mean_of_both_faces_J_per_m2": 0.44, "first_layer_above_highest_ceramic_atom_angstrom": 2.64, "first_layer_to_nearest_ceramic_atom": {"Cu–F": {"least_angstrom": 2.46, "mean_angstrom": 3.15, "film_atoms": 15, "film_atoms_near_the_least": 2, "near_means_within_angstrom": 0.35}, "Cu–Na": {"least_angstrom": 2.98, "mean_angstrom": 3.2, "film_atoms": 15, "film_atoms_near_the_least": 12, "near_means_within_angstrom": 0.35}}, "in_the_top_angstrom_of_a_cell_of_the_bare_face": "1 F and 1 Na", "area_angstrom2": 83.6, "film_principal_strains": [0.0269, -0.0119], "angle_as_laid_between_film_shortest_in_plane_bond_and_face_shortest_repeat_degrees": 0.0, "k_mesh": [3, 3, 1], "electron_barrier_with_HSE06_edges_eV": 4.14, "ceramic_HSE06_gap_on_its_mesh_eV": 8.73, "barrier_range_over_the_middle_atoms_eV": 0.28, "barrier_definition": "The bulk's HSE06 conduction edge, lined up on the electrostatic potential at the slab's middle atoms, less the slab's r²SCAN+rVV10 Fermi level. The range is the span of those atoms' line-ups. That span is between single sites of a thin, relaxed slab, and isn't the mean's error. In 173 test designs the innermost atoms alone moved the mean by at most about 0.25 eV.", "bulk_HSE06_and_r2SCAN_edges_seconds_on_16_CPUs": 4, "structure_relaxed_by_PET_MAD": {"cell_angstrom": [[6.464, 6.464, 0.0], [-6.464, 6.464, 0.0], [0.0, 0.0, 26.902]], "elements": ["F", "F", "F", "F", "F", "F", "F", "F", "Na", "Na", "Na", "Na", "Na", "Na", "Na", "Na", "F", "F", "F", "F", "F", "F", "F", "F", "Na", "Na", "Na", "Na", "Na", "Na", "Na", "Na", "F", "F", "F", "F", "F", "F", "F", "F", "Na", "Na", "Na", "Na", "Na", "Na", "Na", "Na", "F", "F", "F", "F", "F", "F", "F", "F", "Na", "Na", "Na", "Na", "Na", "Na", "Na", "Na", "Cu", "Cu", "Cu", "Cu", "Cu", "Cu", "Cu", "Cu", "Cu", "Cu", "Cu", "Cu", "Cu", "Cu", "Cu", "Cu", "Cu", "Cu", "Cu", "Cu", "Cu", "Cu", "Cu", "Cu", "Cu", "Cu", "Cu", "Cu", "Cu", "Cu", "Cu", "Cu", "Cu", "Cu", "Cu", "Cu", "Cu", "Cu", "Cu", "Cu", "Cu", "Cu", "Cu", "Cu", "Cu", "Cu", "Cu", "Cu", "Cu", "Cu", "Cu", "Cu", "Cu", "Cu", "Cu", "Cu", "Cu", "Cu", "Cu", "Cu"], "positions_angstrom": [[-1.614, 4.845, 5.5], [-1.614, 8.077, 5.5], [-4.846, 8.077, 5.5], [1.618, 4.845, 5.5], [1.618, 8.077, 5.5], [1.618, 11.308, 5.5], [-1.614, 11.308, 5.5], [4.85, 8.077, 5.5], [3.233, 9.692, 5.533], [-3.231, 6.46, 5.533], [0.001, 12.924, 5.533], [0.001, 3.228, 5.533], [0.001, 6.46, 5.533], [0.001, 9.692, 5.533], [-3.231, 9.692, 5.533], [3.233, 6.46, 5.533], [-3.232, 3.232, 7.819], [-3.232, 6.464, 7.819], [0.0, 0.0, 7.819], [0.0, 3.232, 7.819], [-0.0, 6.464, 7.819], [0.0, 9.696, 7.819], [3.232, 3.232, 7.819], [3.232, 6.464, 7.819], [-1.616, 4.848, 7.819], [-1.616, 8.08, 7.819], [1.616, 1.616, 7.819], [1.616, 4.848, 7.819], [1.616, 8.08, 7.819], [-4.848, 4.848, 7.819], [4.848, 4.848, 7.819], [-1.616, 1.616, 7.819], [-1.598, 4.831, 10.148], [-1.634, 8.089, 10.138], [1.609, 1.64, 10.166], [1.609, 4.823, 10.163], [1.62, 8.079, 10.122], [-4.844, 4.847, 10.122], [4.831, 4.837, 10.137], [-1.597, 1.632, 10.15], [-3.233, 3.23, 10.114], [-3.233, 6.459, 10.11], [-0.003, -0.008, 10.112], [-0.002, 3.231, 10.099], [-0.003, 6.469, 10.11], [-0.002, 9.694, 10.103], [3.229, 3.231, 10.117], [3.232, 6.466, 10.11], [-3.197, 3.232, 12.454], [-3.232, 6.461, 12.412], [0.0, -0.006, 12.41], [0.024, 3.236, 12.784], [-0.001, 6.466, 12.406], [-0.014, 9.695, 12.405], [3.178, 3.234, 12.661], [3.235, 6.463, 12.409], [-1.632, 4.872, 12.428], [-1.608, 8.071, 12.419], [1.622, 1.568, 12.442], [1.622, 4.894, 12.436], [1.613, 8.087, 12.4], [-4.851, 4.835, 12.4], [4.857, 4.851, 12.418], [-1.631, 1.588, 12.431], [1.441, 5.434, 15.333], [0.133, 3.264, 15.003], [5.32, 7.58, 15.342], [4.021, 5.438, 15.307], [0.149, 7.567, 15.274], [-1.137, 5.434, 15.329], [-2.471, 3.267, 15.215], [2.736, 7.569, 15.292], [-1.114, 9.732, 15.266], [-2.435, 7.57, 15.314], [-3.724, 5.438, 15.288], [1.436, 9.735, 15.285], [2.782, 3.264, 15.076], [-5.02, 7.589, 15.353], [0.149, 11.905, 15.274], [2.736, 6.089, 17.335], [1.439, 3.899, 17.211], [0.149, 1.805, 17.309], [5.324, 6.089, 17.326], [1.442, 8.246, 17.305], [0.153, 6.089, 17.338], [-1.122, 3.913, 17.248], [4.021, 8.258, 17.312], [0.149, 10.409, 17.308], [-1.135, 8.25, 17.308], [-2.436, 6.089, 17.332], [2.745, 10.404, 17.299], [-2.451, 10.391, 17.27], [-3.718, 8.266, 17.307], [-5.02, 6.092, 17.322], [4.03, 6.763, 19.346], [2.738, 4.608, 19.346], [1.445, 2.453, 19.346], [0.152, 0.299, 19.346], [2.738, 8.917, 19.346], [1.445, 6.763, 19.346], [0.152, 4.608, 19.346], [-1.141, 2.453, 19.346], [1.445, 11.072, 19.346], [0.152, 8.917, 19.346], [-1.141, 6.763, 19.346], [-2.433, 4.608, 19.346], [-1.141, 11.072, 19.346], [-2.433, 8.917, 19.346], [-3.726, 6.763, 19.346], [1.445, 5.326, 21.402], [0.152, 3.172, 21.402], [5.323, 7.481, 21.402], [4.031, 5.326, 21.402], [0.152, 7.481, 21.402], [-1.14, 5.326, 21.402], [-2.433, 3.172, 21.402], [2.738, 7.481, 21.402], [-1.14, 9.635, 21.402], [-2.433, 7.481, 21.402], [-3.726, 5.326, 21.402], [1.445, 9.635, 21.402], [2.738, 3.172, 21.402], [-5.019, 7.481, 21.402], [0.152, 11.79, 21.402]]}, "structure_relaxed_by_DFT": {"cell_angstrom": [[6.464, 6.464, 0.0], [-6.464, 6.464, 0.0], [0.0, 0.0, 26.902]], "elements": ["F", "F", "F", "F", "F", "F", "F", "F", "Na", "Na", "Na", "Na", "Na", "Na", "Na", "Na", "F", "F", "F", "F", "F", "F", "F", "F", "Na", "Na", "Na", "Na", "Na", "Na", "Na", "Na", "F", "F", "F", "F", "F", "F", "F", "F", "Na", "Na", "Na", "Na", "Na", "Na", "Na", "Na", "F", "F", "F", "F", "F", "F", "F", "F", "Na", "Na", "Na", "Na", "Na", "Na", "Na", "Na", "Cu", "Cu", "Cu", "Cu", "Cu", "Cu", "Cu", "Cu", "Cu", "Cu", "Cu", "Cu", "Cu", "Cu", "Cu", "Cu", "Cu", "Cu", "Cu", "Cu", "Cu", "Cu", "Cu", "Cu", "Cu", "Cu", "Cu", "Cu", "Cu", "Cu", "Cu", "Cu", "Cu", "Cu", "Cu", "Cu", "Cu", "Cu", "Cu", "Cu", "Cu", "Cu", "Cu", "Cu", "Cu", "Cu", "Cu", "Cu", "Cu", "Cu", "Cu", "Cu", "Cu", "Cu", "Cu", "Cu", "Cu", "Cu", "Cu", "Cu"], "positions_angstrom": [[-1.614, 4.845, 5.5], [-1.614, 8.077, 5.5], [-4.846, 8.077, 5.5], [1.618, 4.845, 5.5], [1.618, 8.077, 5.5], [1.618, 11.308, 5.5], [-1.614, 11.308, 5.5], [4.85, 8.077, 5.5], [3.233, 9.692, 5.533], [-3.231, 6.46, 5.533], [0.001, 12.924, 5.533], [0.001, 3.228, 5.533], [0.001, 6.46, 5.533], [0.001, 9.692, 5.533], [-3.231, 9.692, 5.533], [3.233, 6.46, 5.533], [-3.232, 3.232, 7.819], [-3.232, 6.464, 7.819], [0.0, 0.0, 7.819], [0.0, 3.232, 7.819], [0.0, 6.464, 7.819], [0.0, 9.696, 7.819], [3.232, 3.232, 7.819], [3.232, 6.464, 7.819], [-1.616, 4.848, 7.819], [-1.616, 8.08, 7.819], [1.616, 1.616, 7.819], [1.616, 4.848, 7.819], [1.616, 8.08, 7.819], [-4.848, 4.848, 7.819], [4.848, 4.848, 7.819], [-1.616, 1.616, 7.819], [-1.6, 4.835, 10.119], [-1.623, 8.082, 10.103], [1.609, 1.63, 10.125], [1.61, 4.833, 10.122], [1.622, 8.08, 10.098], [-4.843, 4.846, 10.098], [4.842, 4.844, 10.103], [-1.599, 1.628, 10.121], [-3.23, 3.231, 10.1], [-3.23, 6.46, 10.098], [0.002, -0.007, 10.098], [0.003, 3.232, 10.125], [0.002, 6.469, 10.097], [0.001, 9.694, 10.093], [3.234, 3.231, 10.101], [3.235, 6.466, 10.098], [-3.207, 3.232, 12.393], [-3.229, 6.459, 12.365], [0.004, -0.007, 12.368], [0.018, 3.235, 12.634], [0.003, 6.467, 12.363], [-0.003, 9.694, 12.362], [3.212, 3.234, 12.463], [3.238, 6.466, 12.364], [-1.622, 4.864, 12.397], [-1.608, 8.077, 12.383], [1.628, 1.591, 12.401], [1.629, 4.873, 12.397], [1.618, 8.083, 12.377], [-4.846, 4.841, 12.377], [4.857, 4.848, 12.381], [-1.621, 1.6, 12.4], [1.438, 5.433, 15.329], [0.137, 3.27, 15.087], [5.316, 7.581, 15.331], [4.02, 5.435, 15.308], [0.147, 7.575, 15.284], [-1.142, 5.436, 15.323], [-2.461, 3.271, 15.237], [2.734, 7.576, 15.296], [-1.131, 9.738, 15.274], [-2.44, 7.579, 15.314], [-3.726, 5.438, 15.293], [1.434, 9.738, 15.286], [2.753, 3.27, 15.187], [-5.023, 7.586, 15.338], [0.146, 11.905, 15.28], [2.731, 6.094, 17.326], [1.431, 3.918, 17.254], [0.145, 1.801, 17.303], [5.319, 6.093, 17.319], [1.439, 8.252, 17.305], [0.148, 6.097, 17.329], [-1.133, 3.924, 17.264], [4.02, 8.257, 17.31], [0.146, 10.409, 17.308], [-1.141, 8.253, 17.307], [-2.437, 6.093, 17.324], [2.738, 10.405, 17.302], [-2.447, 10.398, 17.29], [-3.726, 8.26, 17.311], [-5.024, 6.094, 17.316], [4.026, 6.756, 19.34], [2.733, 4.602, 19.34], [1.44, 2.447, 19.34], [0.147, 0.292, 19.34], [2.733, 8.911, 19.34], [1.44, 6.756, 19.34], [0.147, 4.602, 19.34], [-1.145, 2.447, 19.34], [1.44, 11.065, 19.34], [0.147, 8.911, 19.34], [-1.145, 6.756, 19.34], [-2.438, 4.602, 19.34], [-1.145, 11.065, 19.34], [-2.438, 8.911, 19.34], [-3.731, 6.756, 19.34], [1.44, 5.32, 21.396], [0.147, 3.165, 21.396], [5.318, 7.474, 21.396], [4.026, 5.32, 21.396], [0.147, 7.474, 21.396], [-1.145, 5.32, 21.396], [-2.438, 3.165, 21.396], [2.733, 7.474, 21.396], [-1.145, 9.629, 21.396], [-2.438, 7.474, 21.396], [-3.731, 5.32, 21.396], [1.44, 9.629, 21.396], [2.733, 3.165, 21.396], [-5.024, 7.474, 21.396], [0.147, 11.784, 21.396]]}, "notes_on_the_results": {"warnings": ["The ceramic's top, from which the height is taken, is at its highest F, and 0.23 Å above the bare face's. Of the atoms in its outer 1 Å, 1 of 8 F has risen by 0.26 Å. The rest have kept their heights within 0.1 Å."]}, "run_times": ["search of a film's placings with PET-MAD (124 atoms): 100 s on 16 vCPUs (AMD EPYC).", "r²SCAN+rVV10 relaxation of a slab, 5 runs (60 to 124 atoms): 37 to 452 s each on 16 vCPUs (AMD EPYC).", "r²SCAN+rVV10 levels of a slab (124 atoms): 82 s on 16 vCPUs (AMD EPYC)."]}